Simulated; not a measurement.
{"formula": "Ca4NpN5", "space_group": "I4/m", "property": "effective masses", "method": {"name": "r²SCAN without spin–orbit coupling or phonons, as the bare bands' conductivity masses, averaged over each edge's carriers at 300 K", "program": "The DFT code and BoltzTraP2 26.3.1"}, "notes": ["A carrier's mass is the harmonic mean over directions.", "The distance to the next band is the least at one k-point, among the states within 0.1 eV of the edge.", "A density-of-states mass gives the effective density of states at 300 K, and can lie under the conductivity mass where a band isn't parabolic.", "Values are capped at 50 mₑ. A heavier mass is only rough, and the interpolation's noise can make it far too light.", "In reality an actinide's 5f bands are much changed by spin–orbit coupling and by correlation, which are left out, so the figures for any edge that is made of them are only a rough guide.", "Coordinates of k are in the reciprocal axes of the conventional cell.", "The remaining notes are on the crystal's structure and ground state.", "The gap in r²SCAN is typically 20 to 30% too narrow, by our tests.", "With spin–orbit coupling a gap in r²SCAN is usually too narrow, so it needn't be nearer the real one than the gap without."], "caution": "Some of these results are doubtful; see the notes after them.", "structure": {"cell": {"a": 7.703, "c": 4.903}, "sites": [["Ca", "8h", 0.2029, 0.3982, 0], ["Np", "2a", 0, 0, 0], ["N", "2b", 0, 0, 0.5], ["N", "8h", 0.0797, 0.7445, 0]], "relaxed_in": "r²SCAN", "starting_structure": "a calculated one from the Alexandria database"}, "values": {"electron_mass_mₑ": 27, "electron_masses_by_direction_mₑ": {"in the ab plane": 21, "along c": "over 50"}, "electron_density_of_states_mass_mₑ": 19, "effective_density_of_conduction_states_at_300_K_per_cm3": 2.1e+21, "conduction_bottom_at": "zone-boundary point k = (1, 0, 0)", "distance_to_the_next_conduction_band_eV": 0.39, "hole_mass_mₑ": 2.6, "hole_masses_by_direction_mₑ": {"in the ab plane": 4.7, "along c": 1.4}, "hole_density_of_states_mass_mₑ": 8.2, "effective_density_of_valence_states_at_300_K_per_cm3": 5.9e+20, "valence_top_at": "near k = (0.64, 0.27, 0)", "distance_to_the_next_valence_band_eV": 0.0}, "ground_state": {"method": "r²SCAN", "program": "dft", "energy_above_hull_meV_per_atom": 0, "magnetic_order": "none"}, "notes_on_the_results": {"notes": ["Electrons, whose edge lies at the zone-boundary point k = (1, 0, 0): 20.8 mₑ in the ab plane and 70 along c, with a harmonic mean of 27.1. Their density-of-states mass, with all bands and valleys, is 19.1 mₑ. At the edge's own wavevector, the next band lies 1.14 eV higher. Among the states within 0.1 eV of the edge, that vertical distance falls to about 0.39 eV.", "HSE06 puts the valence top at zone-boundary point k = (1, 0, 0), so the holes' masses may differ from these.", "The gap of these bands, 1.14 eV, is well under HSE06's with spin–orbit coupling, 2.18, so their edges may be other states than the real ones, or have other shapes."], "on_the_method": {"known_error": "We have no test on bands as narrow as its electrons', whose masses depend strongly on the functional, and whose real carriers often hop as small polarons."}}, "run_times": {"this_property": ["r²SCAN single point with band energies, 2 runs (10 atoms, 81 k-points): 11 s (bands at 2 k-points) and 12 s (bands at 56 k-points) on 4 vCPUs (Intel Xeon).", "r²SCAN single point with band energies, 5 runs (10 atoms, 81 k-points): from 6 s (bands at 320 k-points) to 11 s (bands at 265 k-points) on 16 vCPUs, summing to 43 s.", "BoltzTraP2, band interpolation and Boltzmann transport (10 atoms, 8 bands, 828 irreducible k-points): 51 s on 4 vCPUs (AMD EPYC).", "Together these used 16 vCPU-minutes."]}}